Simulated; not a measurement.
{"film": "amorphous Sn–Zn oxide (Sn:Zn = 1:2)", "defect": "one added H", "series": "Added H atoms in amorphous Sn–Zn oxide (Sn:Zn = 1:2), from site to site", "method": "Plane-wave PAW DFT in our DFT code, at the one k-point (¼, ¼, ¼) and at the film's own fixed lattice. r²SCAN found the structures, with the middle of a smooth cutoff at 330 eV in the searches and then at 540 eV. HSE06, DD-PBE0 and HISS are single points at those structures, at 510 eV. DD-PBE0 has 1/ε∞ = 0.269 of exact exchange, by the film's calculated ε∞, and HISS is a double range-separated hybrid. An even number of electrons was relaxed without spin, and then tested for a lower magnetic state in r²SCAN, but in the hybrids only at saddles with a narrow gap. \"HSE06, relaxed\" is no single point, but has each structure converged again in HSE06. At each charge DFT relaxed starting structures about the site, and for a full shell that stayed there a learned potential proposed more. The lowest form at the site was taken, which needn't be the lowest in the cell. Where hops were searched, it then settled, step by step, into any lower minimum that it reaches with its electrons kept, either over less than 0.2 eV or, if that minimum is no hop away, by a way no higher than its lowest hop. Values are for the settled form unless they say otherwise. H was searched throughout one sphere, of radius 3.5 Å about an O, so its forms lie at different places. At +1 it's a hydroxyl. At −1 it was searched as H⁻ on metal, and separately as a hydroxyl beside two electrons that metals trap within 4.2 Å of the H, and a level takes the lower of those in each method unless it says otherwise. That second search mostly began by drawing two metals together as the O between them made way, or by making room for a lone pair on any Sn, Sb or Ge. It had no learned potential, hops or settling, so how fast its form arises is unknown, and charge 0 wasn't started from it. A hop moves an O or H by over 1.5 Å to another site, or changes what an H is bonded to. It keeps any trapped electrons at every minimum and saddle on its way, and in r²SCAN has a barrier back of at least 0.15 eV. Its barrier is r²SCAN's highest saddle over the start, with no zero-point energy or correction for images. Where it has several, those within 0.1 eV of that one were tested too, and some lower ones, as where its prefactor is large. Its rate adds the waiting time over any of them that lengthens the wait by a quarter or more in some method. An untested one may still be the slowest. A rate is along that one way, and counts no time in any minimum but the start. A hop's end may fall further. A single hop may be undone, so these aren't the activation energies of diffusion. Climbing-image nudged elastic bands (NEBs) ran towards the likeliest neighbouring minima. A saddle was sought at each hump, and any that converged was relaxed down both sides, until saddles, or NEBs with no hump, joined the two ends, or a few rounds had run. The lowest hops found are given, with each sort of end in turn. Rates are from harmonic transition-state theory with quantum modes and no thermal expansion, times Skodje and Truhlar's tunnelling factor for a parabolic barrier. A prefactor is one saddle's rate divided by exp(−barrier/kT), so it includes the zero-point energy, which the barrier leaves out. Every method's rate has r²SCAN's prefactor, in which any other mode within 15 cm⁻¹ of zero counts as 15. The modes are the whole cell's, at the lower cutoff. Structures and charges are r²SCAN's. A metal counts as bonded to O and to H within 2.6 and 2.35 Å for Sn and 2.5 and 2.25 Å for Zn. A bond to O is broken or made if it passes that by 0.15 Å on both sides. Coordinates are in Å from the O, the vacant site, the H or the middle of two H.", "film's_making": "The film is modelled by 6 cubic and periodic cells of 154 atoms, with no surface and no hydrogen of their own. They're fully oxidised (Sn at +4, Zn at +2), so no cation dopes them, and they have no carriers. A learned potential cooled each from a melt, at 30 K/ps from 1,900 to 700 K, at no pressure. Its cations began mixed at random, and cells so small can't show whether they would separate. 1 more of this film's cells was dropped for beginning to crystallise. r²SCAN relaxed the cells to zero pressure, though a cube keeps a shear stress, mostly of 1 to 2 GPa, and aged them: it put a vacancy (neutral, and +2) or a proton at each O, or a hydride beside each metal atom, relaxed, undid that and relaxed again, and kept forms that were over 0.04 eV lower with no O–O or metal–metal bond. A wider search can still find lower ones. A sputtered or ALD film isn't made so, and its structure may differ.", "known_errors": "A random sample of defects was repeated, across some tens of amorphous oxides of In or Sn with various other cations. At the same structures, 55 r²SCAN barriers differed in VASP by 0.04 eV (root mean square; 5% of their mean). Against the RPA at the same structures, 227 barriers differed by 14% of their mean in r²SCAN, 8% in HSE06, 7% in DD-PBE0 and 18% in HISS (root mean squares). On average r²SCAN's were 7% lower, and HISS's 7% higher. The following tests are of the same methods in amorphous In–Ga–Zn oxides, and not in this film. At 34 sites r²SCAN's search was repeated with twice the effort and another seed. Of their 50 lowest barriers, 37 stayed within 0.05 eV. The rest moved by a median of 24%, and three several-fold, mostly as the defect began in another form. At the full cutoff and with opposite finite differences, 12 hops' r²SCAN prefactors moved by 0.08 of a decade (root mean square; 20%), but the harmonic approximation itself wasn't tested. Converged again in cells eight times as large, in r²SCAN at the lower cutoff, 61 barriers moved by 0.10 eV (root mean square; 12% of their mean), and most where the defect rearranges the film widely. Nine more had saddles whose filled level lay over r²SCAN's conduction edge or within 0.3 eV of it, and at least four of those ionised. Even with their electrons kept at the defect, the nine fell by 25% on average (17% in HSE06 at those structures), and two by over 75%. ", "lab_check": "Nothing that this method gives for defects in this film has been checked against measurements. Against six measured amorphous oxides with Sn or Mg, HSE06's gaps were on average 31% too narrow, and HISS's and DD-PBE0's 12 and 15% off (root mean squares). What follows is of the same method in oxides of In, Ga and Zn alone. We found no measurement of single hops in a film, or of H⁻'s, so only H⁺'s long-range diffusion was tested. For H⁺ in crystalline In₂O₃, HSE06's diffusivity at 450 °C was 6 times the measured one, within our bar of 30 times, but its activation energy was 44% (0.21 eV) too high, which misses our bar of 25%. In amorphous InGaZnO₄, HSE06's diffusivity (a geometric mean of eight cells) was off from four measured ones by a factor of 12 (from the logarithms' root mean square), within the bar of 30, being about 12 times too low at 100 °C and 19 times too high at 400. Its activation energy was 54% (0.44 eV) over the slope through those four, which misses the bar of 25%, and the other methods' were 46 to 68% over. The search was widened after the first comparison, in which HSE06 had a factor of 14 and 61%. The four are from one study, by way of a later paper's figure, of films rich in H whose ratio we took to be 1:1:1, and don't lie on one line: deuterium's slope up to 200 °C is 0.89 eV, and H's from 300 °C is 1.29. In crystalline ZnO, where we set no bar as measured slopes disagree, HSE06's diffusivity at 300 °C was about 85 times two measured ones, which traps may lower. Models of films' anneals and transistors' drift that were built on like calculations have missed their tests against measurements.", "cell": {"atoms": "Sn22 Zn44 O88", "side_Å": 12.43, "film's_density_g/cm³": 5.98}, "site": "cell 3, site 86, an O that was chosen at random, apart from its cell's others", "charges": [{"charge": "+1", "start": {"hydrogen_is": "a hydroxyl", "hydrogen": [{"nearest_O_Å": 0.998, "next_O_Å": 1.59, "between_those_O_Å": 2.58, "nearest_O's_metals": "Zn at 1.95 Å (5 O), Sn at 2.00 Å (6 O), Zn at 2.31 Å (5 O)", "Bader_charge_e": 0.63}]}, "search": "14 relaxations at neighbouring places, 26 NEBs and 33 saddles", "hops": [{"hop": "the proton moves to another O", "saddles_on_the_way": 2, "at_the_highest": "H turns on its O", "H_moves_Å": [4.35], "film's_change": {"furthest_move": "O by 1.19 Å", "move_over_0.5_Å": "7 O and 3 Zn", "bonds_broken": "1 Sn–O and 4 Zn–O", "bonds_made": "3 Sn–O and 2 Zn–O"}, "saddle": {"its_unstable_mode_moves_most": "H", "hydrogen": [{"nearest_O_Å": 0.96, "next_O_Å": 2.33, "between_those_O_Å": 2.7, "nearest_O's_metals": "Zn at 1.88 Å (5 O), Sn at 2.01 Å (6 O)", "Bader_charge_e": 0.57}], "atoms_within_3.5_Å_of_the_moving_H_xyz": "H 0.00 0.00 0.00; O -0.81 -0.13 -0.51; Zn 1.38 -0.48 1.71; O 0.09 -1.96 1.25; Zn -1.01 1.19 -1.82; O 0.88 1.55 1.76; O 1.04 1.70 -1.52; Sn -1.99 -1.58 0.22; Sn 0.78 2.85 0.14; O 2.97 -0.35 0.40; O -1.23 2.80 -0.48; Zn 2.04 0.32 -2.39; O -2.28 -1.14 2.14; O -2.23 1.66 2.11", "imaginary_wavenumber_cm⁻¹": 337}, "end": {"hydrogen_is": "a hydroxyl", "hydrogen": [{"nearest_O_Å": 0.976, "next_O_Å": 2.23, "between_those_O_Å": 3.08, "nearest_O's_metals": "Zn at 2.04 Å (4 O), Zn at 2.06 Å (4 O), Sn at 2.29 Å (5 O)", "Bader_charge_e": 0.59}]}, "end_over_the_start_eV": {"r²SCAN": 0.42, "HSE06": 0.56, "DD-PBE0": 0.58, "HISS": 0.72, "HSE06, relaxed": 0.55}, "barrier_eV": {"r²SCAN": 0.96, "HSE06": 1.18, "DD-PBE0": 1.21, "HISS": 1.41, "HSE06, relaxed": 1.18}, "barrier's_range_across_methods": {"eV": 0.44, "percent_of_their_mean": 37}, "zero-point_change_eV": -0.1, "other_saddles_that_slow_it": [{"over_r²SCAN's_highest_eV": {"r²SCAN": -0.14, "HSE06": -0.19, "DD-PBE0": -0.17, "HISS": -0.14}, "imaginary_wavenumber_cm⁻¹": 937, "zero-point_change_eV": -0.18, "prefactor_THz": {"100 °C": 4400.0, "250 °C": 1400.0, "400 °C": 750.0}}], "rates": {"100 °C": {"prefactor_THz": 15000.0, "log10_of_the_rate_per_second": {"r²SCAN": 3.1, "HSE06": 0.2, "DD-PBE0": -0.2, "HISS": -2.9, "HSE06, relaxed": 0.2}, "range_in_decades": 6.0, "H's_rate_over_D's": 1.4}, "250 °C": {"prefactor_THz": 12000.0, "log10_of_the_rate_per_second": {"r²SCAN": 6.6, "HSE06": 4.6, "DD-PBE0": 4.3, "HISS": 2.4, "HSE06, relaxed": 4.6}, "range_in_decades": 4.3, "H's_rate_over_D's": 1.6}, "400 °C": {"prefactor_THz": 11000.0, "log10_of_the_rate_per_second": {"r²SCAN": 8.5, "HSE06": 7.0, "DD-PBE0": 6.7, "HISS": 5.1, "HSE06, relaxed": 7.0}, "range_in_decades": 3.3, "H's_rate_over_D's": 1.7}}, "notes": ["Its prefactor is unusually large, as the modes are much softer at the saddle. The harmonic rate may be too high.", "Its rates, and H's over D's (in r²SCAN), count the other saddle given too, while the barrier and the prefactor beside them are those of r²SCAN's highest alone. A height over it is from single points at both saddles, as the search left them, with spin tested only at a narrow gap. Relaxed HSE06 takes HSE06's."]}, {"hop": "the proton moves to another O", "saddles_on_the_way": 1, "H_moves_Å": [1.22], "film's_change": {"furthest_move": "O by 1.12 Å", "move_over_0.5_Å": "8 O and 2 Zn", "bonds_broken": "1 Sn–O and 7 Zn–O", "bonds_made": "3 Sn–O and 4 Zn–O"}, "saddle": {"its_unstable_mode_moves_most": "H", "hydrogen": [{"nearest_O_Å": 1.178, "next_O_Å": 1.24, "between_those_O_Å": 2.4, "nearest_O's_metals": "Zn at 2.03 Å (4 O), Sn at 2.06 Å (6 O), Zn at 2.19 Å (5 O)", "Bader_charge_e": 0.62}], "atoms_within_3.5_Å_of_the_moving_H_xyz": "H 0.00 0.00 0.00; O 0.71 0.60 0.73; O -0.44 -0.72 -0.91; Zn 1.61 -1.21 0.81; Sn 1.16 2.15 -0.55; Zn -0.65 0.37 -2.39; O -0.87 2.08 -1.15; O -1.97 0.94 1.56; Zn -0.38 0.58 2.62; Sn -1.47 -2.32 -0.43; O 1.51 1.04 -2.20; O 0.47 -2.81 0.58; O -1.89 -1.92 1.49; Zn -2.20 2.16 0.16; O 0.72 -1.10 2.84", "imaginary_wavenumber_cm⁻¹": 520}, "end": {"hydrogen_is": "a hydroxyl", "hydrogen": [{"nearest_O_Å": 0.985, "next_O_Å": 1.8, "between_those_O_Å": 2.71, "nearest_O's_metals": "Zn at 2.03 Å (4 O), Sn at 2.09 Å (6 O)", "Bader_charge_e": 0.6}]}, "end_over_the_start_eV": {"r²SCAN": 0.64, "HSE06": 0.77, "DD-PBE0": 0.78, "HISS": 0.84, "HSE06, relaxed": 0.77}, "barrier_eV": {"r²SCAN": 1.02, "HSE06": 1.22, "DD-PBE0": 1.25, "HISS": 1.4, "HSE06, relaxed": 1.22}, "barrier's_range_across_methods": {"eV": 0.38, "percent_of_their_mean": 31}, "zero-point_change_eV": -0.14, "rates": {"100 °C": {"prefactor_THz": 920.0, "log10_of_the_rate_per_second": {"r²SCAN": 1.2, "HSE06": -1.5, "DD-PBE0": -1.9, "HISS": -3.9, "HSE06, relaxed": -1.6}, "range_in_decades": 5.1, "H's_rate_over_D's": 3.2}, "250 °C": {"prefactor_THz": 330.0, "log10_of_the_rate_per_second": {"r²SCAN": 4.7, "HSE06": 2.8, "DD-PBE0": 2.5, "HISS": 1.1, "HSE06, relaxed": 2.7}, "range_in_decades": 3.6, "H's_rate_over_D's": 2.3}, "400 °C": {"prefactor_THz": 200.0, "log10_of_the_rate_per_second": {"r²SCAN": 6.7, "HSE06": 5.2, "DD-PBE0": 5.0, "HISS": 3.8, "HSE06, relaxed": 5.1}, "range_in_decades": 2.8, "H's_rate_over_D's": 1.9}}}, {"hop": "the proton moves to another O", "saddles_on_the_way": 2, "H_moves_Å": [3.75], "film's_change": {"furthest_move": "Zn by 1.30 Å", "move_over_0.5_Å": "3 Zn and 5 O", "bonds_broken": "1 Sn–O and 4 Zn–O", "bonds_made": "2 Sn–O and 4 Zn–O"}, "saddle": {"its_unstable_mode_moves_most": "H", "hydrogen": [{"nearest_O_Å": 1.101, "next_O_Å": 1.33, "between_those_O_Å": 2.33, "nearest_O's_metals": "Zn at 1.92 Å (5 O), Sn at 1.97 Å (6 O)", "Bader_charge_e": 0.62}], "atoms_within_3.5_Å_of_the_moving_H_xyz": "H 0.00 0.00 0.00; O -1.00 -0.26 0.39; O 0.77 0.90 -0.60; Zn -1.42 0.87 -1.10; Zn 1.08 -0.65 1.98; Sn 0.66 2.47 0.71; Zn 1.94 0.13 -1.91; O 0.86 1.30 2.37; Sn -1.98 -1.91 0.79; O -1.34 2.55 0.08; O 0.05 -2.33 1.79; O 2.89 -0.70 0.94; O 2.07 -1.80 -1.83; O -2.31 -2.19 -1.23; O -0.99 2.03 -2.67", "imaginary_wavenumber_cm⁻¹": 405}, "end": {"hydrogen_is": "a hydroxyl", "hydrogen": [{"nearest_O_Å": 0.971, "next_O_Å": 2.25, "between_those_O_Å": 3.08, "nearest_O's_metals": "Zn at 2.16 Å (5 O), Sn at 2.16 Å (6 O), Zn at 2.23 Å (6 O)", "Bader_charge_e": 0.59}]}, "end_over_the_start_eV": {"r²SCAN": 0.38, "HSE06": 0.6, "DD-PBE0": 0.63, "HISS": 0.94, "HSE06, relaxed": 0.6}, "barrier_eV": {"r²SCAN": 1.02, "HSE06": 1.17, "DD-PBE0": 1.2, "HISS": 1.37, "HSE06, relaxed": 1.16}, "barrier's_range_across_methods": {"eV": 0.34, "percent_of_their_mean": 29}, "zero-point_change_eV": -0.14, "other_saddles_that_slow_it": [{"over_r²SCAN's_highest_eV": {"r²SCAN": -0.06, "HSE06": 0.02, "DD-PBE0": 0.02, "HISS": 0.04}, "imaginary_wavenumber_cm⁻¹": 337, "zero-point_change_eV": -0.1, "prefactor_THz": {"100 °C": 15000.0, "250 °C": 12000.0, "400 °C": 11000.0}}], "rates": {"100 °C": {"prefactor_THz": 5700.0, "log10_of_the_rate_per_second": {"r²SCAN": 1.9, "HSE06": -0.2, "DD-PBE0": -0.6, "HISS": -3.1, "HSE06, relaxed": -0.1}, "range_in_decades": 5.0, "H's_rate_over_D's": 2.5}, "250 °C": {"prefactor_THz": 2200.0, "log10_of_the_rate_per_second": {"r²SCAN": 5.5, "HSE06": 4.0, "DD-PBE0": 3.7, "HISS": 2.0, "HSE06, relaxed": 4.1}, "range_in_decades": 3.5, "H's_rate_over_D's": 1.9}, "400 °C": {"prefactor_THz": 1400.0, "log10_of_the_rate_per_second": {"r²SCAN": 7.5, "HSE06": 6.3, "DD-PBE0": 6.1, "HISS": 4.8, "HSE06, relaxed": 6.4}, "range_in_decades": 2.7, "H's_rate_over_D's": 1.7}}, "notes": ["Its prefactor is unusually large, as the modes are much softer at the saddle. The harmonic rate may be too high.", "Its rates, and H's over D's (in r²SCAN), count the other saddle given too, while the barrier and the prefactor beside them are those of r²SCAN's highest alone. A height over it is from single points at both saddles, as the search left them, with spin tested only at a narrow gap. Relaxed HSE06 takes HSE06's."]}]}, {"charge": "−1", "start": {"hydrogen_is": "H on metal", "hydrogen": [{"nearest_O_Å": 2.714, "its_metals": "Zn at 1.61 Å (3 O), Zn at 1.97 Å (4 O)", "Bader_charge_e": -0.43}]}, "search": "22 relaxations at neighbouring places, 17 NEBs and 20 saddles", "ionising": "It can give electrons to the conduction band, as it becomes a hydroxyl. In r²SCAN the lowest such way found has its top 1.28 eV over the start. That is only an upper bound, and has no rate, since the band lies well over its true edge at this k-point.", "hops": [{"hop": "H moves among the metals", "saddles_on_the_way": 1, "H_moves_Å": [3.03], "film's_change": {"furthest_move": "O by 1.60 Å", "move_over_0.5_Å": "3 O and 1 Zn", "bonds_broken": "2 Sn–O and 1 Zn–O", "bonds_made": "1 Sn–O and 1 Zn–O"}, "saddle": {"its_unstable_mode_moves_most": "H", "hydrogen": [{"nearest_O_Å": 2.449, "its_metals": "Zn at 1.57 Å (3 O), Zn at 2.02 Å (4 O)", "Bader_charge_e": -0.4}], "atoms_within_3.5_Å_of_the_moving_H_xyz": "H 0.00 0.00 0.00; Zn 0.58 0.14 1.46; Zn -0.82 -0.32 -1.82; O -1.47 1.48 -1.28; O -1.30 -2.04 -0.89; Zn -0.41 -2.46 0.81; O 2.62 0.30 0.59; O 0.96 -0.70 -2.54; O 0.06 -1.48 2.44; Sn 2.47 0.17 -1.49; O -0.06 2.89 0.83; O 1.79 2.08 -1.66; Sn -0.08 3.03 -1.23", "imaginary_wavenumber_cm⁻¹": 71}, "end": {"hydrogen_is": "H on metal", "hydrogen": [{"nearest_O_Å": 2.481, "its_metals": "Zn at 1.75 Å (3 O), Sn at 1.86 Å (5 O)", "Bader_charge_e": -0.49}]}, "end_over_the_start_eV": {"r²SCAN": 0.43, "HSE06": 0.33, "DD-PBE0": 0.33, "HISS": 0.31, "HSE06, relaxed": 0.34}, "barrier_eV": {"r²SCAN": 0.91, "HSE06": 0.94, "DD-PBE0": 0.94, "HISS": 0.95, "HSE06, relaxed": 0.96}, "barrier's_range_across_methods": {"eV": 0.05, "percent_of_their_mean": 5}, "zero-point_change_eV": 0.02, "rates": {"100 °C": {"prefactor_THz": 0.069, "log10_of_the_rate_per_second": {"r²SCAN": -1.4, "HSE06": -1.8, "DD-PBE0": -1.8, "HISS": -2.0, "HSE06, relaxed": -2.1}, "range_in_decades": 0.6, "H's_rate_over_D's": 1.0}, "250 °C": {"prefactor_THz": 0.077, "log10_of_the_rate_per_second": {"r²SCAN": 2.1, "HSE06": 1.8, "DD-PBE0": 1.8, "HISS": 1.7, "HSE06, relaxed": 1.7}, "range_in_decades": 0.4, "H's_rate_over_D's": 1.0}, "400 °C": {"prefactor_THz": 0.08, "log10_of_the_rate_per_second": {"r²SCAN": 4.1, "HSE06": 3.9, "DD-PBE0": 3.9, "HISS": 3.8, "HSE06, relaxed": 3.7}, "range_in_decades": 0.3, "H's_rate_over_D's": 1.0}}}, {"hop": "H moves among the metals", "saddles_on_the_way": 2, "H_moves_Å": [3.33], "film's_change": {"furthest_move": "O by 1.68 Å", "move_over_0.5_Å": "1 O and 1 Zn", "bonds_broken": "1 Sn–O and 1 Zn–O", "bonds_made": "2 Zn–O"}, "saddle": {"its_unstable_mode_moves_most": "H", "hydrogen": [{"nearest_O_Å": 2.471, "its_metals": "Zn at 1.59 Å (3 O)", "Bader_charge_e": -0.38}], "atoms_within_3.5_Å_of_the_moving_H_xyz": "H 0.00 0.00 0.00; Zn -0.84 -0.96 -0.95; O 1.83 1.16 -1.18; O -2.43 -0.08 0.79; Zn -2.22 1.45 -0.30; Sn 2.38 1.31 0.73; O -0.12 -1.26 2.56; O -0.26 -0.77 -2.75; Zn 0.33 -2.69 1.35; O -1.00 -2.92 -0.07; O 1.10 2.49 1.72; Sn -1.84 -0.21 2.71; O 2.16 -2.45 0.39; O 2.49 0.03 2.24", "imaginary_wavenumber_cm⁻¹": 183}, "end": {"hydrogen_is": "H on metal", "hydrogen": [{"nearest_O_Å": 2.468, "its_metals": "Sn at 1.76 Å (5 O)", "Bader_charge_e": -0.39}]}, "end_over_the_start_eV": {"r²SCAN": 0.67, "HSE06": 0.59, "DD-PBE0": 0.58, "HISS": 0.53, "HSE06, relaxed": 0.59}, "barrier_eV": {"r²SCAN": 1.07, "HSE06": 1.01, "DD-PBE0": 1.01, "HISS": 0.99, "HSE06, relaxed": 1.01}, "barrier's_range_across_methods": {"eV": 0.07, "percent_of_their_mean": 7}, "zero-point_change_eV": 0.01, "rates": {"100 °C": {"prefactor_THz": 1.1, "log10_of_the_rate_per_second": {"r²SCAN": -2.4, "HSE06": -1.6, "DD-PBE0": -1.6, "HISS": -1.4, "HSE06, relaxed": -1.5}, "range_in_decades": 1.0, "H's_rate_over_D's": 1.2}, "250 °C": {"prefactor_THz": 1.2, "log10_of_the_rate_per_second": {"r²SCAN": 1.8, "HSE06": 2.4, "DD-PBE0": 2.4, "HISS": 2.5, "HSE06, relaxed": 2.4}, "range_in_decades": 0.7, "H's_rate_over_D's": 1.2}, "400 °C": {"prefactor_THz": 1.3, "log10_of_the_rate_per_second": {"r²SCAN": 4.1, "HSE06": 4.6, "DD-PBE0": 4.5, "HISS": 4.7, "HSE06, relaxed": 4.6}, "range_in_decades": 0.6, "H's_rate_over_D's": 1.2}}}]}], "note_on_the_runs": "A run of rough relaxations has up to four, with the time of all and the steps of the longest.", "run_times": ["rough r²SCAN relaxations of a search, in our DFT code, 10 runs (155 atoms): 268 to 605 s each on 4 vCPUs (AMD EPYC, Intel Xeon).", "rough r²SCAN bands, with their saddles and descents, in our DFT code, 43 runs (155 atoms): 256 to 7,107 s each on 4 vCPUs (AMD EPYC, Intel Xeon).", "r²SCAN saddle search and single point, in our DFT code, 6 runs (155 atoms): 222 to 772 s each on 8 vCPUs (AMD EPYC, Intel Xeon).", "single points in HSE06, DD-PBE0, HISS, with the search for lower states, in our DFT code, 9 runs (155 atoms): 802 to 3,073 s each on 16 vCPUs (AMD EPYC, Intel Xeon).", "HSE06 saddle search and single point, in our DFT code, 4 runs (155 atoms): 753 to 1,866 s each on 16 vCPUs (AMD EPYC, Intel Xeon).", "r²SCAN relaxation and single point, in our DFT code, 5 runs (155 atoms): 173 to 393 s each on 8 vCPUs (AMD EPYC, Intel Xeon).", "single points in HSE06, DD-PBE0, HISS, with the search for lower states, in our DFT code (155 atoms): 53 s on one H100.", "HSE06 relaxation and single point, in our DFT code, 4 runs (155 atoms): 481 to 1,368 s each on 16 vCPUs (AMD EPYC, Intel Xeon).", "the whole cell's rough r²SCAN force constants, by finite differences, in our DFT code, 8 runs (155 atoms): 139 to 185 s each on one H100.", "HSE06 saddle search and single point, in our DFT code (155 atoms): 39 s on one H100.", "HSE06 relaxation and single point, in our DFT code (155 atoms): 21 s on one H100.", "single points in r²SCAN, HSE06, DD-PBE0, HISS, with the search for lower states, in our DFT code, 3 runs (155 atoms): 37 to 60 s each on one H100."]}